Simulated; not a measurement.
{"film": "ZrSi2", "face": "ZrSi₂(021)", "precursor": "Zr(CH3O)(MeCp)2(CH3)", "co_reactants": ["SiCl4", "H2"], "abbreviations": {"MeCpH": "1-methylcyclopentadiene, C6H8", "MeCp": "methylcyclopentadienyl, C6H7"}, "about": "A calculated cycle of thermal atomic layer deposition (ALD), in growth on one face of the film itself, so it says nothing of nucleation on another material. Its values are calculated, and use a measurement only where they say so. The precursor and the process may never have been tried, and volatility wasn't calculated. * marks an adsorbed species, (g) a gas and (s) a solid. Formulas show which atoms are joined, and no multiple bonds.", "caveat": "In rev-vdW-DF2's tests of this slab with Cl, CO and an adatom, a finer k-mesh than the energies' moved an energy of adsorption by up to 0.02 eV (1.3%), a wider cell (where the site was the same) by 0.03 eV (2.3%), and more held layers by 0.10 eV (7.1%), where the percentages are of those energies' mean size. By rev-vdW-DF2's static energies this ending would take up more Si even at the film's Si-poor limit, so a lone fragment here binds to a face that would probably be partly covered.", "series": ["Thermal ALD on ZrSi₂(021) with SiCl4 and then H2, in which the metal's precursor changes", "Thermal ALD on ZrSi₂(021) from Zr(CH3O)(MeCp)2(CH3), in which the co-reactant changes", "Thermal ALD from Zr(CH3O)(MeCp)2(CH3) and SiCl4 and then H2, in which the film or its face changes"], "conditions": "Zr(CH3O)(MeCp)2(CH3) at 10 Pa for 2 s, then SiCl4 at 100 Pa for 10 s, then H2 at 100 Pa for 10 s, each followed by 5 s in vacuum.", "method": {"slab": "The slab was cut from the crystal at rev-vdW-DF2's lattice (a = 3.698, b = 14.789, c = 3.674 Å), and is 8.9 Å thick, with its lowest 56% of atoms held and Si outermost. In rev-vdW-DF2 it had the lowest surface energy, by only 2.8%, of 36 endings of 9 low-index faces that aren't polar, each in its smallest cell, at chemical potentials midway between those of the film's equilibria with its two neighbouring solids.", "dft": "Plane-wave PAW DFT in our DFT code. Each adsorbed fragment and each step was calculated alone on a slab about 11 to 14 Å wide. Learned potentials proposed poses and paths, and rev-vdW-DF2 gave the structures and the adsorbates' harmonic vibrations. r²SCAN+rVV10, optB88-vdW and RPBE are single points on those. optB88-vdW is close kin to rev-vdW-DF2, so their agreement shows little. RPBE has no dispersion, and can leave a molecule unbound on those structures, which acts as a false barrier to its landing, so its kinetics means little for bulky precursors.", "network": "The steps were listed by rule: the loss of each ligand, the scissions of small fragments, chosen transfers of H and of ligands, and the ways to volatile products. A step outside that list may be faster. A metal complex or silane that any of our cycles doses is taken only in the pose in which it lands, even where a step makes it on the face. Some have a form that is lower by 0.2 to about 2 eV, so such a step can be far too slow. A larger ligand breaks down only by the one or two routes that a rough search with the learned potential PET-MAD found easiest, and takes H in one order. That choice matters: for one Ru precursor, adding other cycles' carbon fragments cut the growth 7 to 600 times, and the precursor's own deposition thousands of times.", "rates": "Harmonic transition-state theory, on the adsorbates' own modes less a saddle's lowest, with those under 50 cm⁻¹ raised to that, and ideal gases with their full entropy. There's no tunnelling, and equivalent paths count once. Diffusion and a molecule's landing in its adsorbed state are assumed to have no barrier. An atom joins or leaves a solid, with no barrier, as a bare adatom. On a flat face a lone one usually lies well above the solid, so the last ligand may leave more easily at a real step or island. A metal atom can also do so with one of the face's O, as at a kink, and in a further run with one halogen. Either can give etching, which may or may not be real. Where DFT's layers of a compound film's own elements, or of Al or Zn, gather into islands, atoms also pass straight between those and the solids, which can speed etching as well as growth, though a step's values are a lone adatom's. Other atoms first have to leave theirs.", "simulation": "Our own mean-field rate equations, with 15 sites a nm² and nothing fitted to measurements, ran from the clean face for up to 100 cycles. Residues can go on building up for thousands, so even a growth that isn't marked as still changing may later fall, or stop. By-products never return, one with a metal, Si or B but no C or H leaves no faster than its vapour pressure in that functional allows (where it isn't also a reactant, and the calculated solids and 100 Pa of O2 can make it up; RPBE's is often many powers of ten above the others', and can give false etching), and the face keeps its structure. In a cycle, residues stay on top and block the face, and a solid that their chemical potentials favour is only noted. The precursor was also run by itself, on the steps that all its cycles on this face share, and once more with its metal's carbides, nitrides, oxides and phosphides free to grow and one atomic layer of the film within reach. Any carbon of its own can also become graphite, with no barrier, in a third such run, and in no other. In those three its own O, and its N except on a nitride, are crowded as its other fragments are. No other solid has a surface of its own, so the model can miss the growth of an oxide that ends a real window. The cycles ended sooner only where they repeated exactly, or were very slow to integrate. Any others are marked as still changing if their deposit varied by over 5% plus 0.005 atoms a nm² in the last 30, unless they swing. A swing's mean can depend on the time steps. The metal and each calculated compound of the film's two elements can grow, with no barrier to nucleation or to mixing, though a bare metal atom reaches a compound only through its pure solid, and one atomic layer of the earlier film can react in each cycle, or in the whole of a reactant's run by itself. Many windows rest on that depth. Si or B that nothing takes up stays adsorbed, so its dose limits itself by assumption. Bare foreign adatoms that are under 1e-20 a site name no solid, unless the face also holds islands of them, or bare carbon chains.", "crowding": "A fragment's binding weakens as in DFT's layers of it, or of one with the same two or more atoms other than H, and steeply beyond the densest, which a small cell can make too sharp for a large ligand. Any other, and NH3, is raised by the layer's spreading pressure times its van der Waals footprint, and if it's volatile by at most its binding. Any attraction in DFT's layers is left out, unless single atoms gather into islands. A gas with a calculated vapour pressure counts as volatile above 1e-4 Pa, a sharp switch that can itself start or stop the growth. Only this cycle's own layers lend their curves, so another cycle on this face may crowd the same fragment differently. A molecule that may lie on top of the layer takes almost no room, so one that evaporates slowly can pile up past a layer. A metal complex's saddle is raised as its reactants are, and any other by the mean of its two sides. There are no hydrogen bonds between unlike species, so NH3 and H2O are hindered too much. In 5678 of our rev-vdW-DF2 calculations of a fragment or a saddle in a layer of another, made after this rule was chosen, the mean rise was 0.52 eV, and 0.80 eV by this rule, whose mean error was 0.50 eV (77% of the rises' mean size). 40% of those layers were of O, CO, Cl or F, and 75% on pure metals. A full layer can jam, since a step's products need their whole size in it, which can give a false lack of growth. Growth can be very sensitive to those sizes: making one residue 7% smaller cut one cycle's a hundredfold, and giving fragments that differ only in H their own sizes, in place of one, moved some onsets by over 200 K, in several functionals alike. The model also assumes that H crowds only H, that bare metal atoms crowd only each other, that a co-reactant's own O, N, halogen, Si, B, Al or Zn species crowd only each other (but for O beside a halide or oxide precursor), and that all the rest crowd each other. In DFT's layers those groups do crowd each other. The assumption stands in for a real layer's defects and for reactions on top of it, so the groups' amounts can add up to more than a real face holds. One further run has a single group. Where a layer was calculated in two cells, and its lone fragment binds more strongly in the wider one than in the narrower, that gain is left out, as is any smaller repulsion."}, "checks_against_measurements": ["This model missed our pass mark against published processes (70% of each outcome right, and temperatures within 50 K, better than guessing their median and 75% in order). So did an earlier version, whose cases guided its changes. It ran at its own doses, on flat faces, and is fitted to no case, but wasn't built blind to any. Growth counted, self-limited or not, at any temperature that the paper tried, unless one foreign solid stayed favoured. The figures are rev-vdW-DF2's. Its new cases are too few for a pass. Of 6 processes that grew the metal, it grew it in 3, but all of those are just old cases with one more dose. In 6 that grew an oxide or a nitride, it grew no metal, but nothing else either. For 7 precursors, its temperatures of decomposition were a mean 219 K from the published ones (42% of the absolute temperature; +162 K with its sign), or 120 K (23%; +40 K) if their carbon can become graphite, against 85 K for guessing their median. Many of the published ones are only upper bounds, and one is disputed. On the old cases, which are no test of the changes, it grew the metal in 19 of the 24 that did (RPBE in 4, and rev-vdW-DF2 in 2 if every adsorbate crowds every other), and wrongly in 3 of the 11 that didn't. It was off by 78 K (16%; +58 K) in 18 lowest reported temperatures of growth, against 47 K for guessing, and by 267 K (50%; +255 K) in 8 of decomposition, or 126 K (24%; +37 K) with graphite, against 86 K. Temperatures outside 50 to 650 °C count as those ends, and without graphite 9 of the 15 precursors didn't decompose below 650 °C. Most of the processes that grew the metal burn the ligands of Ru, Rh or Ir, and none confirms the model's growth from a chloride, or of a silicide or an aluminide.", "The model also missed our pass mark on published processes for Co, Cu, Ni, Pt, W and four nitrides, with no silicide or aluminide among them. They were listed beforehand, but the model was then changed after runs on closely related cycles, and a few weren't calculated. In rev-vdW-DF2 it grew the metal in 13 of 15 that did (7 if every adsorbate crowds every other, and 4 in RPBE), though two of those were only a Cu precursor's own decomposition. The count stayed at 13 until more of nitrogen's steps were added, which made it 14, but that came after these results had been seen, so the gain is no test. It grew the metal in just 2 of 12 more that had been set aside as poorer tests. It grew a conducting nitride in 2 of 10 that did, and only from 450 °C. Of 28 that gave an oxide, another nitride or nothing, it wrongly grew the conductor in 11 (4 with that crowding), and nothing in 14. With O₂ or O₃ as the only co-reactant, all 12 processes of Co, Cu, Ni and W really gave oxides, but it gave the metal in 7. It was off by a mean 122 K (23% of the absolute temperature; +89 K with its sign) in 11 lowest reported temperatures of growth, most of all on the nitrides, against 79 K for guessing their median. In 11 temperatures of decomposition, many only bounds and none on Cu or Ni, it was off by 264 K (51%; +264 K), or 135 K (26%; +84 K) with graphite, against 66 K. Those figures count as 650 °C the 2 that didn't grow below that, and the 7 that didn't decompose (1 with graphite).", "Against the tabulated enthalpies of 26 whole reactions of 12 precursors (halides, carbonyls and RuO₄), for each molecule of precursor, the mean absolute error was 1.57 eV (47% of the mean size) in rev-vdW-DF2, 1.59 (47%) in r²SCAN+rVV10, 1.94 (57%) in optB88-vdW and 1.76 (52%) in RPBE. Every one was too far uphill in every method, so the methods' spread doesn't show this error. VASP repeated three of them in all but RPBE, and was a further 0.05 to 0.36 eV uphill (2% to 13% of the error). In rev-vdW-DF2, 93 differences between them of over 0.3 eV (5.1 on average) were 15% off, and 95% had the right sign. So rev-vdW-DF2 missed our pass mark (0.5 eV and 15%). For 3 that burn two precursors' ligands, the mean absolute error was 5.53 eV (8.9% of the mean size) in rev-vdW-DF2, 4.46 (7.1%) in r²SCAN+rVV10, 5.67 (9.1%) in optB88-vdW and 4.88 (7.8%) in RPBE. So rev-vdW-DF2 missed our pass mark (the same).", "Against 15 barriers of small molecules on Ru, Rh, Ir and NiAl, derived from measurements (three are those of functionals that match molecular beams, one of them RPBE), the mean absolute error was 0.41 eV (46% of the mean size) in rev-vdW-DF2, 0.50 (55%) in r²SCAN+rVV10, 0.35 (39%) in optB88-vdW and 0.16 (18%) in RPBE. On average rev-vdW-DF2 put the 7 from the gas 0.56 eV (77%) too low, the 5 splittings on the surface 0.29 eV (31%) too low and the 3 recombinations 0.28 eV (22%) too high. In rev-vdW-DF2, 29 differences between them of over 0.2 eV (0.87 on average) were 58% off, and 86% had the right sign. So rev-vdW-DF2 missed our pass mark (0.2 eV and 25%, with differences under 50% off and 85% right in sign). RPBE met it. Trends between faces are barely tested. No measured case had a halogen, a precursor or a large ligand, or was on Mo or a silicide.", "Against 9 binding energies of H, O and small molecules on Ru, Rh and Ir, derived from measurements, the mean absolute error was 0.33 eV (29% of the mean size) in rev-vdW-DF2, 0.49 (43%) in r²SCAN+rVV10, 0.33 (29%) in optB88-vdW and 0.29 (25%) in RPBE. In rev-vdW-DF2, all of them were too strong. RPBE's error is mostly that of NH₃ and two alkanes, which it binds too weakly or not at all. In rev-vdW-DF2, 7 differences between them of over 0.2 eV (0.61 on average) were 25% off, and 100% had the right sign. So rev-vdW-DF2 missed our pass mark (0.2 eV and 25%, with differences under 50% off and 85% right in sign). Trends between faces are barely tested. No measured case had a halogen, a precursor or a large ligand, or was on Mo or a compound."], "this_network": {"fragments": 120, "steps": {"with a saddle": 174, "with no saddle on their lowest proposed path": 3, "with an estimated top": 8, "dropped, since a fragment of theirs falls apart by itself": 1, "left out for want of a value": 1}, "layers": 17, "left_out": ["Zr(MeCp)* → Zr* + (MeCp)*"]}, "how_steps_are_given": "Each functional's list is the reaction energy and the barrier (electronic, in eV), and log10 of the rate constant per second at 200, 300 and 400 °C. All are for the bare face, and count from reactants that lie apart, so crowding changes them. A rate is the constant times each reactant's coverage, and a landing's is for one site at its dose's pressure. The bonds and the prefactor are rev-vdW-DF2's, and the prefactor goes with the electronic barrier at 300 °C. The lists of fastest steps rank only scissions, chosen transfers and desorption, and not additions or most other reverse steps, which may be faster.", "cycle": {"simulation": "rev-vdW-DF2's at 600 °C", "outcome": "self-limited growth, with solid C favoured", "its last cycle's balance for each Zr atom, to two figures, without traces but with side reactions, which an endless supply of gas can make huge": "3.2 Zr(CH3O)(MeCp)2(CH3)(g) + 2.3 SiCl4(g) → 0.99 ZrSi2(s) + 2.2 ZrCl4(g) + 2 cyclo[C(CH2)CHCHCHCH](g) + 0.36 SiCl2(g) + 3.8 C2H4(g) + 0.12 HCHO(g) + 10 C2H2(g) + 3 CO(g) + 7 H2(g) + 0.093 CH3(g)", "route": "One closed route along that cycle's net flows, for one unit of ZrSi2. Others run beside it, so its net reaction needn't be the balance. On balance this route takes up no H2.", "net": {"reaction": "3 Zr(CH3O)(MeCp)2(CH3)(g) + 2 SiCl4(g) → ZrSi2(s) + 2 ZrCl4(g) + 6 cyclo[C(CH2)CHCHCHCH](g) + 3/2 C2H2(g) + 3 CO(g) + 21/2 H2(g)", "electronic energy, and free energy at 200, 300 and 400 °C with each gas at 1 bar, in eV": {"rev-vdW-DF2": [21.37, 6.56, 4.05, 1.52], "r²SCAN+rVV10": [24.11, 9.3, 6.79, 4.26], "optB88-vdW": [21.2, 6.4, 3.88, 1.36], "RPBE": [17.51, 2.7, 0.19, -2.34]}, "agreement": "The functionals agree on the sign at 300 °C, where they differ by up to 6.60 eV, or 177% of its mean size."}, "doses": [{"dose": "Zr(CH3O)(MeCp)2(CH3)", "sum": "3 Zr(CH3O)(MeCp)2(CH3)(g) + 3 Si* → 3 ZrSi(s) + 6 cyclo[C(CH2)CHCHCHCH](g) + 3/2 CCC* + 12 H2(g) + 3/2 C* + 3 O*", "steps": [{"step": "Zr(CH3O)(MeCp)2(CH3)(g) → Zr(CH3O)(MeCp)2(CH3)*", "times": "3", "rev-vdW-DF2": [-1.42, 0.0, 3.7, 3.6, 3.6], "r²SCAN+rVV10": [-1.62, 0.0, 3.7, 3.6, 3.6], "optB88-vdW": [-1.5, 0.0, 3.7, 3.6, 3.6], "RPBE": [0.06, 0.06, -4.2, -3.9, -3.6]}, {"step": "Zr(CH3O)(MeCp)2(CH3)* → Zr(CH3O)(MeCp)2* + CH3*", "times": "3", "note": "Its top isn't a converged saddle, but is held where a learned potential's was.", "rev-vdW-DF2": [-1.16, 0.29, 10.9, 11.4, 11.8], "r²SCAN+rVV10": [-1.2, 0.37, 10.1, 10.7, 11.2], "optB88-vdW": [-1.1, 0.25, 11.3, 11.8, 12.1], "RPBE": [-0.54, 0.01, 13.0, 13.1, 13.1], "log10_prefactor": 14.0}, {"step": "Zr(CH3O)(MeCp)2* → Zr(MeCp)2* + CH3O*", "times": "3", "note": "Its lowest proposed path had no saddle. Any further barrier is the height of a pose on that path over the lowest one.", "rev-vdW-DF2": [-0.6, 3.4, 5.0, 6.1], "r²SCAN+rVV10": [-0.65, 0.95, 2.7, 4.4, 5.6], "optB88-vdW": [-0.52, 0.9, 3.2, 4.8, 6.0], "RPBE": [-0.56, 1.05, 1.6, 3.5, 4.9], "log10_prefactor": 12.8}, {"step": "Zr(MeCp)2* → Zr(MeCp)* + (MeCp)*", "times": "3", "note": "Its top is the highest of several saddles.", "rev-vdW-DF2": [-0.33, 1.17, 1.1, 3.2, 4.7], "r²SCAN+rVV10": [-0.33, 1.22, 0.6, 2.8, 4.3], "optB88-vdW": [-0.28, 1.14, 1.5, 3.5, 5.0], "RPBE": [-0.3, 1.18, 1.0, 3.1, 4.6], "bonds_at_the_saddle": "Zr–C 2.52 Å", "log10_prefactor": 13.5}, {"step": "Zr(MeCp)* → Zr(cyclo[C(CH2)CHCHCHCH])* + H*", "times": "3", "rev-vdW-DF2": [-0.11, 1.21, 1.3, 3.3, 4.7], "r²SCAN+rVV10": [-0.2, 1.31, 0.3, 2.4, 3.9], "optB88-vdW": [-0.06, 1.27, 0.7, 2.8, 4.3], "RPBE": [0.04, 1.4, -0.8, 1.6, 3.2], "bonds_at_the_saddle": "C–H 1.86 Å", "log10_prefactor": 13.9}, {"step": "Zr(cyclo[C(CH2)CHCHCHCH])* → Zr* + cyclo[C(CH2)CHCHCHCH]*", "times": "3", "rev-vdW-DF2": [1.51, 2.4, -11.8, -7.5, -4.4], "r²SCAN+rVV10": [1.54, 2.57, -13.7, -9.0, -5.7], "optB88-vdW": [1.56, 2.4, -11.9, -7.5, -4.4], "RPBE": [1.79, 2.68, -14.8, -9.9, -6.5], "bonds_at_the_saddle": "Zr–C 2.87 Å", "log10_prefactor": 13.6}, {"step": "(MeCp)* → cyclo[C(CH2)CHCHCHCH]* + H*", "times": "3", "rev-vdW-DF2": [-0.42, 1.03, 2.6, 4.3, 5.4], "r²SCAN+rVV10": [-0.56, 1.1, 1.9, 3.7, 5.0], "optB88-vdW": [-0.36, 1.11, 1.9, 3.6, 4.9], "RPBE": [-0.27, 1.31, -0.3, 1.9, 3.4], "bonds_at_the_saddle": "C–H 1.68 Å", "log10_prefactor": 13.3}, {"step": "cyclo[C(CH2)CHCHCHCH]* → cyclo[C(CH2)CHCHCHCH](g)", "times": "6", "rev-vdW-DF2": [2.32, 2.32, -6.4, -2.2, 0.8], "r²SCAN+rVV10": [2.6, 2.6, -9.3, -4.6, -1.3], "optB88-vdW": [2.25, 2.25, -5.7, -1.6, 1.3], "RPBE": [1.07, 1.07, 6.9, 8.8, 10.1], "log10_prefactor": 18.2}, {"step": "CH3O* → CH3* + O*", "times": "3", "rev-vdW-DF2": [-1.37, 1.55, -2.5, 0.3, 2.2], "r²SCAN+rVV10": [-1.42, 1.79, -5.0, -1.8, 0.4], "optB88-vdW": [-1.4, 1.49, -1.8, 0.8, 2.7], "RPBE": [-1.23, 1.59, -2.9, -0.1, 1.9], "bonds_at_the_saddle": "C–O 2.04 Å", "log10_prefactor": 13.9}, {"step": "CH3* → CH2* + H*", "times": "6", "rev-vdW-DF2": [0.31, 1.05, 3.0, 4.7, 5.9], "r²SCAN+rVV10": [0.3, 1.15, 2.0, 3.9, 5.2], "optB88-vdW": [0.3, 1.08, 2.7, 4.5, 5.7], "RPBE": [0.39, 1.14, 2.1, 4.0, 5.3], "bonds_at_the_saddle": "C–H 1.79 Å", "log10_prefactor": 14.0}, {"step": "CH2* → CH* + H*", "times": "6", "rev-vdW-DF2": [-0.38, 0.76, 6.0, 7.2, 8.0], "r²SCAN+rVV10": [-0.44, 4.7, 6.1, 7.1], "optB88-vdW": [-0.32, 0.83, 5.2, 6.6, 7.5], "RPBE": [-0.29, 4.7, 6.1, 7.1], "bonds_at_the_saddle": "C–H 1.63 Å", "log10_prefactor": 13.9}, {"step": "CH* → C* + H*", "times": "9/2", "rev-vdW-DF2": [0.1, 1.62, -3.0, -0.1, 1.9], "r²SCAN+rVV10": [0.07, 1.73, -4.1, -1.1, 1.0], "optB88-vdW": [0.06, 1.6, -2.8, 0.0, 2.0], "RPBE": [0.19, 1.65, -3.4, -0.5, 1.6], "bonds_at_the_saddle": "C–H 1.68 Å", "log10_prefactor": 14.1}, {"step": "CH* + C* → CHC*", "times": "3/2", "rev-vdW-DF2": [0.7, 1.85, -6.5, -3.1, -0.7], "r²SCAN+rVV10": [0.84, 2.13, -9.5, -5.6, -2.8], "optB88-vdW": [0.69, 1.83, -6.3, -2.9, -0.5], "RPBE": [0.7, 1.91, -7.1, -3.6, -1.1], "bonds_at_the_saddle": "C–C 2.25 Å", "log10_prefactor": 13.2}, {"step": "CHC* → C2* + H*", "times": "3/2", "rev-vdW-DF2": [-0.05, 1.24, 1.3, 3.4, 4.9], "r²SCAN+rVV10": [-0.19, 1.27, 1.0, 3.1, 4.7], "optB88-vdW": [-0.07, 1.27, 1.1, 3.2, 4.7], "RPBE": [0.05, 1.32, 0.4, 2.7, 4.3], "bonds_at_the_saddle": "C–H 1.63 Å", "log10_prefactor": 14.3}, {"step": "C2* + C* → CCC*", "times": "3/2", "rev-vdW-DF2": [0.04, 1.43, -2.0, 0.6, 2.4], "r²SCAN+rVV10": [0.2, 1.71, -5.0, -1.9, 0.3], "optB88-vdW": [0.09, 1.43, -2.1, 0.5, 2.4], "RPBE": [-0.04, 1.44, -2.2, 0.5, 2.3], "bonds_at_the_saddle": "C–C 1.91 Å", "log10_prefactor": 13.1}, {"step": "2 H* → H2*", "times": "12", "rev-vdW-DF2": [0.97, 1.3, 0.1, 2.5, 4.1], "r²SCAN+rVV10": [1.15, 1.46, -1.6, 1.0, 2.9], "optB88-vdW": [0.96, 1.33, -0.2, 2.1, 3.8], "RPBE": [0.93, 1.29, 0.2, 2.5, 4.1], "bonds_at_the_saddle": "H–H 1.20 Å", "log10_prefactor": 13.8}, {"step": "H2* → H2(g)", "times": "12", "rev-vdW-DF2": [0.14, 0.14, 13.0, 13.1, 13.1], "r²SCAN+rVV10": [0.17, 0.17, 13.0, 13.1, 13.1], "optB88-vdW": [0.11, 0.11, 13.0, 13.1, 13.1], "RPBE": [-0.06, 0.0, 13.0, 13.1, 13.1], "log10_prefactor": 14.3}, {"step": "Zr* → Zr(s)", "times": "3", "reaction_energy_eV": {"rev-vdW-DF2": 0.42, "r²SCAN+rVV10": 0.54, "optB88-vdW": 0.37, "RPBE": 0.44}}, {"step": "1/2 Zr(s) + Si* → 1/2 ZrSi2(s)", "times": "6", "reaction_energy_eV": {"rev-vdW-DF2": -0.78, "r²SCAN+rVV10": -0.8, "optB88-vdW": -0.73, "RPBE": -0.72}}, {"step": "ZrSi2(s) → ZrSi(s) + Si*", "times": "3", "reaction_energy_eV": {"rev-vdW-DF2": -0.1, "r²SCAN+rVV10": -0.19, "optB88-vdW": -0.13, "RPBE": -0.17}}]}, {"dose": "SiCl4", "sum": "3 ZrSi(s) + 2 SiCl4(g) + 3/2 C* + 3/2 O* → ZrSi2(s) + 2 ZrCl4(g) + 3/2 CO(g) + 3 Si*", "steps": [{"step": "SiCl4(g) → SiCl4*", "times": "2", "rev-vdW-DF2": [-0.36, 0.0, 4.8, 4.8, 4.7], "r²SCAN+rVV10": [-0.38, 0.0, 4.8, 4.8, 4.7], "optB88-vdW": [-0.47, 0.0, 4.8, 4.8, 4.7], "RPBE": [0.21, 0.21, -0.8, -0.1, 0.4]}, {"step": "SiCl4* → SiCl3* + Cl*", "times": "2", "note": "Its top is the highest of several saddles.", "rev-vdW-DF2": [-1.69, 0.3, 9.2, 9.7, 10.1], "r²SCAN+rVV10": [-1.77, 0.36, 8.5, 9.2, 9.6], "optB88-vdW": [-1.61, 0.33, 8.9, 9.5, 9.9], "RPBE": [-1.07, 0.73, 4.6, 5.9, 6.9], "bonds_at_the_saddle": "Si–Cl 2.12 Å", "log10_prefactor": 12.3}, {"step": "SiCl3* → SiCl2* + Cl*", "times": "2", "rev-vdW-DF2": [-0.67, 0.3, 9.2, 9.7, 10.1], "r²SCAN+rVV10": [-0.72, 0.5, 7.1, 8.0, 8.6], "optB88-vdW": [-0.58, 0.37, 8.4, 9.1, 9.6], "RPBE": [-0.63, 0.5, 7.1, 8.0, 8.6], "bonds_at_the_saddle": "Cl–Si 2.75 Å", "log10_prefactor": 12.4}, {"step": "SiCl2* → SiCl* + Cl*", "times": "2", "rev-vdW-DF2": [-0.87, 0.21, 10.0, 10.4, 10.7], "r²SCAN+rVV10": [-0.89, 0.34, 8.7, 9.3, 9.8], "optB88-vdW": [-0.77, 0.26, 9.5, 10.0, 10.3], "RPBE": [-0.78, 0.3, 9.1, 9.6, 10.0], "bonds_at_the_saddle": "Si–Cl 2.30 Å", "log10_prefactor": 12.3}, {"step": "SiCl* → Cl* + Si*", "times": "2", "rev-vdW-DF2": [-0.39, 0.64, 5.8, 7.0, 7.8], "r²SCAN+rVV10": [-0.43, 0.83, 3.8, 5.3, 6.4], "optB88-vdW": [-0.43, 0.59, 6.3, 7.4, 8.2], "RPBE": [-0.15, 0.93, 2.7, 4.4, 5.6], "bonds_at_the_saddle": "Si–Cl 2.58 Å", "log10_prefactor": 12.6}, {"step": "C* + O* → CO*", "times": "3/2", "rev-vdW-DF2": [1.79, 2.7, -15.4, -10.5, -6.9], "r²SCAN+rVV10": [1.96, 2.91, -17.7, -12.3, -8.6], "optB88-vdW": [1.86, 2.73, -15.7, -10.7, -7.2], "RPBE": [1.42, 2.64, -14.8, -10.0, -6.5], "bonds_at_the_saddle": "C–O 1.86 Å", "log10_prefactor": 13.3}, {"step": "CO* → CO(g)", "times": "3/2", "rev-vdW-DF2": [1.13, 1.13, 4.3, 6.2, 7.5], "r²SCAN+rVV10": [1.13, 1.13, 4.3, 6.2, 7.6], "optB88-vdW": [1.12, 1.12, 4.4, 6.3, 7.7], "RPBE": [0.7, 0.7, 8.9, 10.0, 10.8], "log10_prefactor": 16.2}, {"step": "ZrSi(s) + Si* → ZrSi2(s)", "times": "3", "reaction_energy_eV": {"rev-vdW-DF2": 0.1, "r²SCAN+rVV10": 0.19, "optB88-vdW": 0.13, "RPBE": 0.17}}, {"step": "1/2 ZrSi2(s) → 1/2 Zr(s) + Si*", "times": "4", "reaction_energy_eV": {"rev-vdW-DF2": 0.78, "r²SCAN+rVV10": 0.8, "optB88-vdW": 0.73, "RPBE": 0.72}}, {"step": "Zr(s) → Zr*", "times": "2", "reaction_energy_eV": {"rev-vdW-DF2": -0.42, "r²SCAN+rVV10": -0.54, "optB88-vdW": -0.37, "RPBE": -0.44}}, {"step": "Zr* + Cl* → ZrCl*", "times": "2", "rev-vdW-DF2": [-0.65, 0.68, 5.7, 6.9, 7.8], "r²SCAN+rVV10": [-0.66, 0.84, 4.0, 5.5, 6.6], "optB88-vdW": [-0.72, 0.65, 5.9, 7.2, 8.0], "RPBE": [-0.89, 0.75, 4.9, 6.3, 7.3], "bonds_at_the_saddle": "Zr–Cl 3.28 Å", "log10_prefactor": 12.9}, {"step": "ZrCl* + Cl* → ZrCl2*", "times": "2", "rev-vdW-DF2": [-0.06, 0.8, 4.3, 5.8, 6.8], "r²SCAN+rVV10": [-0.02, 0.86, 3.7, 5.2, 6.4], "optB88-vdW": [-0.09, 0.76, 4.8, 6.1, 7.2], "RPBE": [-0.01, 0.59, 6.5, 7.6, 8.4], "bonds_at_the_saddle": "Zr–Cl 3.57 Å", "log10_prefactor": 12.8}, {"step": "ZrCl2* + Cl* → ZrCl3*", "times": "2", "rev-vdW-DF2": [0.0, 0.9, 3.4, 5.0, 6.2], "r²SCAN+rVV10": [0.05, 1.07, 1.5, 3.5, 4.9], "optB88-vdW": [-0.07, 0.87, 3.6, 5.2, 6.4], "RPBE": [0.04, 0.98, 2.5, 4.3, 5.6], "bonds_at_the_saddle": "Zr–Cl 3.36 Å", "log10_prefactor": 12.9}, {"step": "ZrCl3* + Cl* → ZrCl4*", "times": "2", "rev-vdW-DF2": [0.67, 3.5, 5.2, 6.3], "r²SCAN+rVV10": [0.8, 0.85, 3.9, 5.5, 6.6], "optB88-vdW": [0.62, 0.77, 4.7, 6.1, 7.1], "RPBE": [0.74, 0.74, 4.6, 6.1, 7.1], "bonds_at_the_saddle": "Zr–Cl 3.19 Å", "log10_prefactor": 12.9}, {"step": "ZrCl4* → ZrCl4(g)", "times": "2", "rev-vdW-DF2": [1.64, 1.64, 0.9, 3.8, 5.8], "r²SCAN+rVV10": [1.64, 1.64, 1.0, 3.8, 5.8], "optB88-vdW": [1.61, 1.61, 1.2, 4.0, 6.0], "RPBE": [-0.02, 0.0, 13.0, 13.1, 13.1], "log10_prefactor": 18.2}]}, {"dose": "H2", "sum": "3/2 CCC* + 3/2 H2(g) + 3/2 O* → 3/2 C2H2(g) + 3/2 CO(g)", "steps": [{"step": "CCC* → C2* + C*", "times": "3/2", "rev-vdW-DF2": [-0.04, 1.38, -1.0, 1.5, 3.3], "r²SCAN+rVV10": [-0.2, 1.51, -2.3, 0.4, 2.3], "optB88-vdW": [-0.09, 1.35, -0.6, 1.8, 3.5], "RPBE": [0.04, 1.48, -2.0, 0.7, 2.6], "bonds_at_the_saddle": "C–C 1.91 Å", "log10_prefactor": 13.7}, {"step": "H2(g) → H2*", "times": "3/2", "rev-vdW-DF2": [-0.14, 0.0, 4.8, 4.7, 4.7], "r²SCAN+rVV10": [-0.17, 0.0, 5.1, 5.0, 4.9], "optB88-vdW": [-0.11, 0.0, 4.4, 4.4, 4.5], "RPBE": [0.06, 0.06, 2.6, 2.9, 3.2]}, {"step": "H2* → 2 H*", "times": "3/2", "rev-vdW-DF2": [-0.97, 0.32, 10.5, 10.9, 11.2], "r²SCAN+rVV10": [-1.15, 0.31, 10.7, 11.1, 11.3], "optB88-vdW": [-0.96, 0.37, 10.1, 10.5, 10.9], "RPBE": [-0.93, 0.36, 10.1, 10.6, 10.9], "bonds_at_the_saddle": "H–H 1.20 Å", "log10_prefactor": 13.8}, {"step": "C2* + H* → CHC*", "times": "3/2", "rev-vdW-DF2": [0.05, 1.29, -0.3, 2.0, 3.6], "r²SCAN+rVV10": [0.19, 1.46, -2.1, 0.6, 2.4], "optB88-vdW": [0.07, 1.34, -0.8, 1.6, 3.3], "RPBE": [-0.05, 1.27, -0.1, 2.2, 3.8], "bonds_at_the_saddle": "C–H 1.63 Å", "log10_prefactor": 13.4}, {"step": "CHC* + H* → C2H2*", "times": "3/2", "rev-vdW-DF2": [-0.2, 0.66, 6.2, 7.4, 8.2], "r²SCAN+rVV10": [-0.22, 0.8, 4.8, 6.2, 7.2], "optB88-vdW": [-0.19, 0.73, 5.4, 6.7, 7.7], "RPBE": [-0.35, 0.64, 6.4, 7.5, 8.3], "bonds_at_the_saddle": "C–H 1.53 Å", "log10_prefactor": 13.2}, {"step": "C2H2* → C2H2(g)", "times": "3/2", "rev-vdW-DF2": [2.54, 2.54, -9.1, -4.5, -1.3], "r²SCAN+rVV10": [2.76, 2.76, -11.5, -6.5, -3.0], "optB88-vdW": [2.46, 2.46, -8.3, -3.9, -0.8], "RPBE": [1.9, 1.9, -2.3, 1.1, 3.5], "log10_prefactor": 17.8}, {"step": "C* + O* → CO*", "times": "3/2", "values": "as above"}, {"step": "CO* → CO(g)", "times": "3/2", "values": "as above"}]}]}, "competing_reactions": {"fastest_steps_of_each_reactant_and_ligand": {"Zr(CH3O)(MeCp)2(CH3)*": [{"step": "Zr(CH3O)(MeCp)2(CH3)* → Zr(CH3O)(MeCp)2* + CH3*", "values": "as above"}, {"step": "Zr(CH3O)(MeCp)2(CH3)* → Zr(CH3O)(MeCp)2(CH2)* + H*", "rev-vdW-DF2": [-0.82, 0.75, 6.5, 7.6, 8.5], "r²SCAN+rVV10": [-0.86, 0.85, 5.4, 6.8, 7.7], "optB88-vdW": [-0.86, 0.77, 6.3, 7.4, 8.3], "RPBE": [-0.5, 1.01, 3.7, 5.3, 6.5], "bonds_at_the_saddle": "C–H 1.57 Å", "log10_prefactor": 14.2}, {"step": "Zr(CH3O)(MeCp)2(CH3)* → Zr(CH3O)(MeCp)2(CH3)(g)", "rev-vdW-DF2": [1.42, 1.42, 5.2, 7.6, 9.3], "r²SCAN+rVV10": [1.62, 1.62, 3.0, 5.8, 7.8], "optB88-vdW": [1.5, 1.5, 4.3, 6.9, 8.7], "RPBE": [-0.06, 0.0, 13.0, 13.1, 13.1], "log10_prefactor": 20.1}], "SiCl4*": [{"step": "SiCl4* → SiCl4(g)", "rev-vdW-DF2": [0.36, 0.36, 12.4, 12.9, 13.1], "r²SCAN+rVV10": [0.38, 0.38, 12.3, 12.8, 13.1], "optB88-vdW": [0.47, 0.47, 11.2, 11.9, 12.4], "RPBE": [-0.21, 0.0, 13.0, 13.1, 13.1], "log10_prefactor": 16.1}, {"step": "SiCl4* → SiCl3* + Cl*", "values": "as above"}], "H2*": [{"step": "H2* → H2(g)", "values": "as above"}, {"step": "H2* → 2 H*", "values": "as above"}], "CH3*": [{"step": "CH3* → CH2* + H*", "values": "as above"}, {"step": "CH3* → CH3(g)", "rev-vdW-DF2": [2.82, 2.82, -12.3, -7.3, -3.8], "r²SCAN+rVV10": [2.79, 2.79, -12.0, -7.1, -3.6], "optB88-vdW": [2.76, 2.76, -11.7, -6.8, -3.4], "RPBE": [2.29, 2.29, -6.7, -2.7, 0.1], "log10_prefactor": 17.5}], "(MeCp)*": [{"step": "(MeCp)* → cyclo[C(CH2)CHCHCHCH]* + H*", "values": "as above"}], "CH3O*": [{"step": "CH3O* → CH3* + O*", "values": "as above"}, {"step": "CH3O* → HCHO* + H*", "rev-vdW-DF2": [0.39, 1.63, -3.5, -0.8, 1.1], "r²SCAN+rVV10": [0.4, 1.74, -4.7, -1.7, 0.3], "optB88-vdW": [0.4, 1.7, -4.3, -1.4, 0.6], "RPBE": [0.45, 1.81, -5.4, -2.3, -0.2], "bonds_at_the_saddle": "C–H 1.76 Å", "log10_prefactor": 13.5}]}, "the_precursor_alone": {"about": "One dose and purge of the precursor on the clean face at 400 °C, in rev-vdW-DF2's simulation.", "gases_given_off_less_taken_up_per_nm2": {"H2(g)": 5.7, "Zr(CH3O)(MeCp)2(CH3)(g)": -1.3, "MeCpH(g)": 0.52, "cyclo[C(CH2)CHCHCHCH](g)": 0.021, "HCHO(g)": 0.011}, "left_on_each_nm2": {"Si*": 5.0, "Zr(cyclo[C(CH2)CHCHCHCH])*": 1.3, "O*": 1.3, "CCC*": 0.86, "cyclo[C(CH)CCHCHCH]*": 0.54, "cyclo[CCCHCHCH]*": 0.27}, "one_of_its_routes": "Zr(CH3O)(MeCp)2(CH3)(g) → Zr(cyclo[C(CH2)CHCHCHCH])* + MeCpH(g) + 2/3 CCC* + 3 H2(g) + O*", "steps": [{"step": "Zr(CH3O)(MeCp)2(CH3)(g) → Zr(CH3O)(MeCp)2(CH3)*", "values": "as above"}, {"step": "Zr(CH3O)(MeCp)2(CH3)* → Zr(CH3O)(MeCp)2* + CH3*", "values": "as above"}, {"step": "Zr(CH3O)(MeCp)2* → Zr(MeCp)2* + CH3O*", "values": "as above"}, {"step": "Zr(MeCp)2* → Zr(MeCp)* + (MeCp)*", "values": "as above"}, {"step": "Zr(MeCp)* → Zr(cyclo[C(CH2)CHCHCHCH])* + H*", "values": "as above"}, {"step": "CH3O* → CH3* + O*", "values": "as above"}, {"step": "CH3* → CH2* + H*", "times": "2", "values": "as above"}, {"step": "CH2* → CH* + H*", "times": "2", "values": "as above"}, {"step": "CH* → C* + H*", "times": "4/3", "values": "as above"}, {"step": "CH* + C* → CHC*", "times": "2/3", "values": "as above"}, {"step": "CHC* → C2* + H*", "times": "2/3", "values": "as above"}, {"step": "(MeCp)* + H* → MeCpH*", "rev-vdW-DF2": [0.14, 0.91, 3.7, 5.3, 6.4], "r²SCAN+rVV10": [0.12, 0.97, 3.1, 4.8, 6.0], "optB88-vdW": [0.18, 0.97, 3.1, 4.8, 6.0], "RPBE": [0.29, 0.93, 3.5, 5.1, 6.3], "bonds_at_the_saddle": "C–H 1.46 Å", "log10_prefactor": 13.3}, {"step": "MeCpH* → MeCpH(g)", "rev-vdW-DF2": [1.5, 1.5, 3.3, 6.0, 7.8], "r²SCAN+rVV10": [1.71, 1.71, 1.1, 4.1, 6.2], "optB88-vdW": [1.47, 1.47, 3.7, 6.3, 8.1], "RPBE": [0.06, 0.06, 13.0, 13.1, 13.1], "log10_prefactor": 19.2}, {"step": "C2* + C* → CCC*", "times": "2/3", "values": "as above"}, {"step": "2 H* → H2*", "times": "3", "values": "as above"}, {"step": "H2* → H2(g)", "times": "3", "values": "as above"}]}, "by_thermodynamics": {"about": "Each reactant's most favourable overall reaction by itself or with the film, whatever its rate, among the calculated solids and this network's gases, by rev-vdW-DF2's free energy at 300 °C.", "Zr(CH3O)(MeCp)2(CH3)": {"reaction": "29/2 ZrSi2(s) + Zr(CH3O)(MeCp)2(CH3)(g) → 1/2 ZrO2(s) + 15 ZrSi(s) + 14 SiC(s) + 10 H2(g)", "electronic energy, and free energy at 200, 300 and 400 °C with each gas at 1 bar, in eV": {"rev-vdW-DF2": [-6.92, -12.7, -13.47, -14.23], "r²SCAN+rVV10": [-8.97, -14.75, -15.51, -16.28], "optB88-vdW": [-8.27, -14.05, -14.82, -15.59], "RPBE": [-3.07, -8.85, -9.62, -10.38]}, "agreement": "The functionals agree on the sign at 300 °C, where they differ by up to 5.89 eV, or 44% of its mean size."}, "SiCl4": {"reaction": "ZrSi2(s) + SiCl4(g) → 3 Si(s) + ZrCl4(g)", "electronic energy, and free energy at 200, 300 and 400 °C with each gas at 1 bar, in eV": {"rev-vdW-DF2": [-0.61, -0.74, -0.77, -0.8], "r²SCAN+rVV10": [-0.61, -0.74, -0.77, -0.8], "optB88-vdW": [-0.98, -1.11, -1.14, -1.17], "RPBE": [-0.86, -0.99, -1.02, -1.05]}, "agreement": "The functionals agree on the sign at 300 °C, where they differ by up to 0.37 eV, or 40% of its mean size."}, "H2": "none"}, "decomposition_in_the_gas": {"method": "Single points in Gaussian bases in our DFT code, on PBE0-D3(BJ) structures, for the single steps that a search with the learned potential OrbMol-v2 found likeliest. Saddles have transition-state theory's rates, and bonds that break without one a ceiling, from rejoining at every collision. The rates are for 10 Pa of the vapour in 100 Pa of N2, and are forward ones alone, so less is lost where the products rejoin. Surfaces, chains and routes of several steps aren't counted, and can be far faster. Against 5 measured rates of silanes' and aluminium alkyls' eliminations at high pressure, the rates were off by a mean factor of 18.1 in ωB97M-V, 19.8 in PBE0-D3(BJ) and 86.0 in r²SCAN-D4. As free-energy barriers, in ωB97M-V, 8 differences between them of over 0.2 eV (0.68 on average) were 29% off, and 100% had the right sign. So ωB97M-V missed our pass mark (tenfold, with differences under 50% off and 85% right in sign). No transition metal's rate was checked, nor the slowing at low pressure. These rates aren't in the simulation.", "Zr(CH3O)(MeCp)2(CH3)": {"fastest_at_400_°C": "Zr(CH3O)(MeCp)2(CH3) → Zr(HCHO)(MeCp)2 + CH4", "log10 of the calculated channels' forward rate per second at 200, 300 and 400 °C": {"ωB97M-V": [-4.4, -1.5, 0.6], "PBE0-D3(BJ)": [-2.4, 0.2, 2.0], "r²SCAN-D4": [-1.9, 0.6, 2.4], "ωB97M(2)": [-3.8, -0.9, 1.0]}}, "SiCl4": {"fastest_at_400_°C": "SiCl4 → SiCl3 + Cl", "log10 of a ceiling on the calculated channels' forward rate per second at 200, 300 and 400 °C": {"ωB97M-V": [-33.7, -25.2, -19.3], "PBE0-D3(BJ)": [-31.8, -23.6, -18.0], "r²SCAN-D4": [-31.6, -23.5, -17.9], "ωB97M(2)": [-33.3, -24.9, -19.1], "CCSD(T)": [-32.7, -24.4, -18.6]}}, "H2": {"fastest_at_400_°C": "H2 → 2 H", "log10 of a ceiling on the calculated channels' forward rate per second at 200, 300 and 400 °C": {"ωB97M-V": [-39.8, -31.6, -25.8], "PBE0-D3(BJ)": [-38.0, -30.1, -24.5], "r²SCAN-D4": [-39.4, -31.3, -25.6], "ωB97M(2)": [-39.8, -31.6, -25.8], "CCSD(T)": [-40.2, -31.9, -26.1]}}}}, "simulated_growth": {"about": "Simulated every 25 °C. Growth is the metal's atoms a nm² in the last cycle, and counts from 0.15. It's unlimited, as in chemical vapour deposition, if it's over 30 or if a dose of the precursor by itself still deposits over a quarter as much after 200 to 1,900 s of it, on the shared steps, which lack any traps or routes that this cycle's add. That deposit may then still be changing, by tenfold or more. What one reactant deposits otherwise is named at about that share, and etching is a net loss of the metal. Such rates assume an endless supply of gas. Self-limited growth needn't be saturated, since the cycle may clear the residues that stop a reactant by itself. A window is where growth is self-limited, the metal's share of the deposit is within 9 at.% of the film's, the precursor doesn't go on depositing with its residues, and no foreign solid is named. One is named only if it's favoured at the end of every dose (in unlimited growth, of the precursor's), among the elements and the incomplete set of compounds, nearly all binary, that were calculated. The face also has to hold over one atom a nm² of each of its foreign elements, even if only in whole ligands, so a solid may be favoured within a window too. Of several, the one that gains most for each of its atoms is named, though another may be more stable. All four functionals put every checked deposition from a halide, a carbonyl or RuO4 too far uphill, by about half of its enthalpy's mean size, so a lack of growth, or etching, may be false even where they agree.", "doubt": "The precursor's carbon has no sink in the model's main runs, so any that stays shuts the face, and limits the growth by assumption. A lack of deposition by the precursor alone, or a window's upper end, is therefore no sign that it's stable. In the other limit, if its carbon can also become graphite with no barrier, which may be too easy, the precursor alone first goes on depositing at 500 °C in rev-vdW-DF2. Only bare C atoms and chains become graphite, so any other fragments can jam the face, and delay that by over 100 K. ", "rev-vdW-DF2": {"outcomes": {"50 to 75 °C": "no growth of ZrSi2, with solid SiC favoured", "100 to 275 °C": "no growth of ZrSi2, with solid C favoured", "300 to 325 °C": "no growth of ZrSi2, with solid ZrO2 favoured", "350 °C": "no growth of ZrSi2, with solid SiC favoured", "375 to 575 °C": "no growth of ZrSi2, with solid ZrO2 favoured", "600 to 625 °C": "self-limited growth, with solid C favoured", "650 °C": "self-limited growth, with solid SiC favoured"}, "°C": [100, 150, 200, 250, 300, 350, 400], "Zr in a cycle": [0, 0, 0, 0, 0, 0, 0], "Si in a cycle": [0.007, 0, 0.0059, 0, -0.0052, 0, 0], "Zr from the precursor alone, with no sink for its carbon": [0, 0, 0, 0, 0, 0, 0], "Zr from the precursor alone, if its residues can form solids, and its carbon graphite, with no barrier": [0, 0, 0, 0, 0, 0, 0], "still_changing_in_the_last_cycle": "475 to 550 °C", "C left in broken ligands by its first dose": [1.3, 9.0, 14, 18, 18, 17, 16], "at_400_°C_where_the_cycles_give_no_growth": {"left_on_each_nm2": {"Si*": 6.6, "O*": 2.5, "Zr(cyclo[C(CH2)CHCHCHCH])*": 2.3}, "most_limiting_step": "The face is still slowly filling with O, of which the doses remove less than they bring."}}, "r²SCAN+rVV10": {"outcomes": {"50 to 300 °C": "no growth of ZrSi2, with solid SiC favoured", "325 to 625 °C": "no growth of ZrSi2, with solid ZrO2 favoured", "650 °C": "self-limited growth, with solid ZrO2 favoured"}, "°C": [100, 150, 200, 250, 300, 350, 400], "Zr in a cycle": [0, 0, 0, 0, 0, 0, -0.0061], "Si in a cycle": [0, 0, 0, 0, 0, 0.007, 0.019], "Zr from the precursor alone, with no sink for its carbon": [0, 0, 0, 0, 0, 0, 0], "Zr from the precursor alone, if its residues can form solids, and its carbon graphite, with no barrier": [0, 0, 0, 0, 0, 0, 0], "still_changing_in_the_last_cycle": "450 and 525 to 600 °C", "C left in broken ligands by its first dose": [1.5, 5.4, 16, 15, 16, 18, 17], "at_400_°C_where_the_cycles_give_no_growth": {"left_on_each_nm2": {"Si*": 6.3, "Zr(cyclo[C(CH2)CHCHCHCH])*": 2.1, "O*": 2.1, "CCC*": 0.54}}}, "optB88-vdW": {"outcomes": {"50 to 100 °C": "no growth of ZrSi2, with solid SiC favoured", "125 °C": "no growth of ZrSi2, with solid C favoured", "150 °C": "no growth of ZrSi2, with solid SiC favoured", "175 °C": "no growth of ZrSi2, with solid C favoured", "200 to 575 °C": "no growth of ZrSi2, with solid ZrO2 favoured", "600 to 650 °C": "self-limited growth, with solid ZrO2 favoured"}, "°C": [100, 150, 200, 250, 300, 350, 400], "Zr in a cycle": [0, 0, 0, 0, 0, 0, 0], "Si in a cycle": [0.0082, 0, 0.0068, 0, -0.0068, 0, 0], "Zr from the precursor alone, with no sink for its carbon": [0, 0, 0, 0, 0, 0, 0], "Zr from the precursor alone, if its residues can form solids, and its carbon graphite, with no barrier": [0, 0, 0, 0, 0, 0, 0], "still_changing_in_the_last_cycle": "250, 300 and 475 to 575 °C", "C left in broken ligands by its first dose": [1.5, 8.6, 17, 20, 18, 16, 16], "at_400_°C_where_the_cycles_give_no_growth": {"left_on_each_nm2": {"Si*": 6.6, "O*": 2.6, "Zr(cyclo[C(CH2)CHCHCHCH])*": 2.3}}}, "RPBE": {"outcomes": {"50 to 275 °C": "no growth of ZrSi2", "300 to 525 °C": "no growth of ZrSi2, with solid SiC favoured", "550 to 650 °C": "no growth of ZrSi2"}, "°C": [100, 150, 200, 250, 300, 350, 400], "Zr in a cycle": [0, 0, 0, 0, 0, 0, 0], "Si in a cycle": [0, 0, 0, 0, 0, 0, 0], "Zr from the precursor alone, with no sink for its carbon": [0, 0, 0, 0, 0, 0, 0], "Zr from the precursor alone, if its residues can form solids, and its carbon graphite, with no barrier": [0, 0, 0, 0, 0, 0, 0], "C left in broken ligands by its first dose": [0, 0, 0, 0.0093, 0.015, 0.02, 0.027], "at_400_°C_where_the_cycles_give_no_growth": {"left_on_each_nm2": {"Si*": 6.6, "C*": 0.38, "Zr(cyclo[C(CH2)CHCHCHCH])*": 0.2, "O*": 0.2}, "most_limiting_step": "The face is still slowly filling with C, of which the doses remove less than they bring."}}, "rev-vdW-DF2, if every adsorbate crowds every other": {"50 °C": "no growth of ZrSi2, with solid SiC favoured", "75 to 250 °C": "no growth of ZrSi2, with solid ZrO2 favoured", "275 to 375 °C": "no growth of ZrSi2, with solid C favoured", "400 to 650 °C": "no growth of ZrSi2, with solid ZrO2 favoured"}, "rev-vdW-DF2, if a metal atom can join or leave the film with one halogen, as at a kink": {"50 to 75 °C": "no growth of ZrSi2, with solid SiC favoured", "100 to 275 °C": "no growth of ZrSi2, with solid C favoured", "300 °C": "no growth of ZrSi2, with solid ZrO2 favoured", "325 to 375 °C": "no growth of ZrSi2, with solid SiC favoured", "400 to 575 °C": "no growth of ZrSi2, with solid ZrO2 favoured", "600 to 625 °C": "self-limited growth, with solid C favoured", "650 °C": "self-limited growth, with solid SiC favoured"}}, "one_simulated_cycle": {"about": "Cycle 70 of rev-vdW-DF2's simulation at 600 °C, on each nm². Only the largest amounts are given.", "doses": [{"dose": "Zr(CH3O)(MeCp)2(CH3)", "gases_given_off_less_taken_up": {"H2(g)": 5.6, "Zr(CH3O)(MeCp)2(CH3)(g)": -0.71, "cyclo[C(CH2)CHCHCHCH](g)": 0.46, "CO(g)": 0.12, "HCHO(g)": 0.026, "MeCpH(g)": 0.0051}, "left_after_its_purge": {"Si*": 6.6, "O*": 3.7, "CCC*": 3.6, "C*": 0.2, "C2*": 0.15}, "change_in_solids": {"ZrSi(s)": 1.3, "ZrSi2(s)": -0.66}}, {"dose": "SiCl4", "gases_given_off_less_taken_up": {"SiCl4(g)": -0.53, "ZrCl4(g)": 0.49, "CO(g)": 0.22, "SiCl2(g)": 0.08, "H2(g)": 0.079, "cyclo[C(CH2)CHCHCHCH](g)": 0.0065}, "left_after_its_purge": {"Si*": 6.6, "O*": 3.5, "CCC*": 3.5, "C2*": 0.25, "C*": 0.22}, "change_in_solids": {"ZrSi(s)": -1.3}}, {"dose": "H2", "gases_given_off_less_taken_up": {"H2(g)": -4.1, "C2H2(g)": 2.4, "C2H4(g)": 0.86, "CO(g)": 0.34, "CH3(g)": 0.021}, "left_after_its_purge": {"Si*": 6.6, "O*": 3.2, "C*": 0.98, "CCC*": 0.97, "C2*": 0.29}, "change_in_solids": {}}]}, "simulated_window_up_to_400_°C": {"rev-vdW-DF2": "none", "r²SCAN+rVV10": "none", "optB88-vdW": "none", "RPBE": "none", "agreement": "No functional has one.", "rev-vdW-DF2, if every adsorbate crowds every other": "none", "rev-vdW-DF2, if the steps whose tops weren't found have no barrier": "none", "rev-vdW-DF2, if a metal atom can join or leave the film with one halogen, as at a kink": "none"}}